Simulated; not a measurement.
{"formula": "Sc2IrZn16", "space_group": "R3m", "property": "relaxed structure and formation energy", "method": {"name": "r²SCAN", "program": "dft", "known_error": "On alloys and other crystals with few anions or none in our tests, it missed measured formation enthalpies by 0.05 eV per atom and volumes by 1.5% on average. Its competing phases and elements may have used any of our builds. Put on one zero, their energies agreed within 0.13 meV per atom in nine of ten, but about one magnetic run in fifty ended in another state."}, "notes": ["A learned potential took the relaxation's first steps, and DFT finished it. No distortion of lower symmetry was looked for, except any that an order of spins or orbitals brings, so the crystal may be unstable against one.", "The values with spin–orbit coupling rest on a further run, with no atom moved. All the others leave it out.", "The hull is built from a list of measured and predicted phases of these elements, in the same method. Most of those were relaxed by a learned potential and then loosely by DFT, which in a few left the potential's cell as it was.", "In our tests the cohesive energies of 22 transition metals missed by 0.4 eV per atom on average, and a compound carries its elements' errors in proportion.", "The states at the Fermi level are averaged over about 0.1 eV.", "A label such as Sc1 counts that element's sites, in the structure's order.", "The formation energy is relative to hcp Sc (ferromagnetic in r²SCAN, unlike the real metal; the moments lower that metal by about 40 meV per Sc atom), fcc Ir and hcp Zn.", "Our list of phases has no other structure of this formula, so none was compared."], "structure": {"cell": {"a": 8.739, "c": 12.823}, "sites": [["Sc", "3a", 0, 0, 0], ["Sc", "3a", 0, 0, 0.344], ["Ir", "3a", 0, 0, 0.5617], ["Zn", "3a", 0, 0, 0.766], ["Zn", "9b", 0.1651, 0.8349, 0.1444], ["Zn", "9b", 0.1662, 0.8338, 0.4963], ["Zn", "9b", 0.1754, 0.8246, 0.8474], ["Zn", "18c", 0.041, 0.3734, 0.3281]], "relaxed_in": "r²SCAN", "before_relaxation": {"source": "a calculated one from the Alexandria database", "space_group": "R3m", "cell": {"a": 8.851, "c": 13.028}, "sites": [["Sc", "3a", 0, 0, 0], ["Sc", "3a", 0, 0, 0.3465], ["Ir", "3a", 0, 0, 0.5616], ["Zn", "3a", 0, 0, 0.7666], ["Zn", "9b", 0.1656, 0.8344, 0.1432], ["Zn", "9b", 0.1665, 0.8335, 0.4967], ["Zn", "9b", 0.177, 0.823, 0.8483], ["Zn", "18c", 0.0405, 0.3729, 0.3282]]}}, "values": {"formation_energy_eV_per_atom": -0.239, "energy_above_hull_meV_per_atom": 42, "cohesive_energy_eV_per_atom": 2.28, "band_gap_eV": 0.0, "states_at_fermi_level_per_eV_per_atom": 0.4, "unenhanced_sommerfeld_coefficient_mJ_per_K2_per_mol_of_atoms": 0.94, "density_g_per_cm3": 7.8, "volume_Å3_per_atom": 14.88, "magnetic_order": "none", "formation_energy_with_spin_orbit_eV_per_atom": -0.238, "band_gap_with_spin_orbit_eV": 0.0, "states_at_fermi_level_with_spin_orbit_per_eV_per_atom": 0.39, "dimensions_of_bonding": 3, "is_polar": true, "nearest_neighbours_Å": {"Zn–Zn": 2.49, "Ir–Zn": 2.62, "Sc–Ir": 2.79, "Sc–Zn": 3.0}, "neighbours": {"Sc1": "19 Zn at 3.00 to 3.34 Å", "Sc2": "1 Ir at 2.79 Å and 15 Zn at 3.07 to 3.19 Å", "Ir": "13 Zn at 2.62 to 2.86 Å and 1 Sc at 2.79 Å", "Zn1": "1 Ir at 2.62 Å, 12 Zn (3 at 2.66, 3 at 2.85 and 6 at 2.89 Å) and 1 Sc at 3.00 Å", "Zn2": "8 Zn at 2.49 to 2.70 Å, 1 Ir at 2.76 Å and 2 Sc at 3.07 and 3.11 Å", "Zn3": "9 Zn at 2.49 to 2.66 Å, 1 Ir at 2.65 Å and 2 Sc at 3.19 and 3.34 Å [icosahedron]", "Zn4": "9 Zn at 2.49 to 2.85 Å and 3 Sc (1 at 3.18, 1 at 3.30 and 1 at 3.33 Å)", "Zn5": "9 Zn at 2.49 to 2.89 Å, 1 Ir at 2.86 Å and 2 Sc at 3.11 Å [distorted icosahedron]"}, "lowest_mixture_of_other_formulas": [{"formula": "Sc2Zn17", "space_group": "R-3m", "share_of_atoms": 0.585, "formation_energy_eV_per_atom": -0.212, "structure_is_by_analogy": true}, {"formula": "ScIrZn4", "space_group": "F-43m", "share_of_atoms": 0.208, "formation_energy_eV_per_atom": -0.517, "structure_is_from": "Alexandria"}, {"formula": "ScIr2Zn20", "space_group": "Fd-3m", "share_of_atoms": 0.207, "formation_energy_eV_per_atom": -0.24, "structure_is_by_analogy": true}], "energy_above_that_mixture_meV_per_atom": 42}, "notes_on_the_results": {"notes": ["No lower state came from starting with parallel or opposed spins."]}, "run_times": {"relaxation_and_ground_state": ["The learned potential PET-MAD, first guess at the structure, which DFT may not use (19 atoms): 13 s on 4 vCPUs (AMD EPYC).", "r²SCAN single point, 7 runs (19 atoms): from 20 s (112 k-points, light settings) to 41 s (112 k-points, spin-polarised, light settings) on 4 vCPUs, summing to 3.8 min.", "r²SCAN single point, 5 runs: from 13 s (19 atoms, 400 k-points) to 66 s (38 atoms, 64 k-points, spin-polarised, light settings) on 16 vCPUs, summing to 2.9 min.", "r²SCAN relaxation (19 atoms, 175 k-points, 5 steps): 22 s on 16 vCPUs (Intel Xeon).", "r²SCAN single point with band energies (19 atoms, 175 k-points, bands at 98 k-points): 23 s on 16 vCPUs (Intel Xeon).", "r²SCAN single point with density of states (19 atoms, 80 k-points, 640-point k-mesh for the density of states): 23 s on 16 vCPUs (Intel Xeon).", "r²SCAN+SOC single point with density of states (19 atoms, 80 k-points, 640-point k-mesh for the density of states): 62 s on 16 vCPUs (Intel Xeon).", "Together these used 98 vCPU-minutes."]}}